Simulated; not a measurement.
{"material": "amorphous Al₀.₉Si₀.₁O₁.₃₃N₀.₁₅ on GaN", "family": "amorphous insulators on GaN and silicon carbide", "design": {"channel": "GaN", "host": "Al", "guest": "Si", "share": 0.1, "nitrogen": 0.1}, "what": "one periodic stack of amorphous Al₀.₉Si₀.₁O₁.₃₃N₀.₁₅ and GaN(0001), with two interfaces", "formula": "Al46Ga120H18N128O76Si5", "method": "Quenched from the melt with the learned potential PET-MAD, and partly relaxed in r²SCAN with the channel's inner planes held. The barriers use this stack's line-up, HSE06 edges for the channel, and dielectric-dependent PBE0 edges for the vibrating glass. The channel is two mirrored halves, whose backs are capped with hydrogen and face each other across a gap.", "check_against_measurements": {"summary": "Barriers for holes were compared with 18 photoemission values from three groups, mostly of simple oxides on GaN. A change of insulator within one group's values was 0.63 eV off, against 1.03 eV for predicting no change, but among the metal oxides alone it was hardly better than predicting no change. Barriers for electrons failed the same check (1.6 eV off, no better than no change), and oxynitrides, the interface's own dipole and the other properties are unchecked.", "properties": {"barrier for holes": {"bar": "missed, with an error in a change of 0.63 eV, where 0.5 was allowed and predicting no change gives 1.03", "least_change_taken_as_resolved": "0.65 eV"}}, "failed": {"barrier for electrons": "an error in a change of 1.63 eV, against a bar of 0.50 and 1.60 for predicting no change"}}, "known_limit": "Against 12 measured cases on GaN and SiC, ten of this method's conduction edges were within about 0.8 eV, as often high as low. MgO's was about 3 eV too low, and that of an oxide of Al and Ti 1.5 eV too high. So a change in the barrier for electrons between insulators was no better than predicting none.", "caveats": ["By our own rule, a cell is partly crystallised if its cations' strongest Bragg peak is over half a perfect crystal's. Glassy ones have 0.15 to 0.4 of it, and some lie between.", "The hybrid's gaps of these glasses can miss those of real films by about 2 eV either way. Silica's is 9.9 eV against a measured 8.9 (Afanas'ev and Stesmans, 2000), and MgO's barriers on GaN are 2.3 eV for holes and 0.1 for electrons, against a measured 1.2 and 2.8 (Supardan and colleagues, 2019)."], "against_photoemission": "This very pair wasn't compared. In the check's Al₂O₃ on GaN, the insulator's conduction edge over the channel's valence edge is 0.13 eV above the median of 3 series of measurements (whose values span 0.8 eV), and the barrier for holes is within 0.1 eV of the median of 2 series of measurements (whose values span 0.8 eV). Nitrogen moves the valence edge, and this design may miss by another amount.", "quench_ps": 13.8, "partly_crystallised": false, "strongest_bragg_peak_of_the_cations": 0.304, "barriers_ev": {"electrons": 2.214, "holes": 1.214}, "r2scan_gap_at_one_k_point_ev": 1.814, "largest_force_left_ev_angstrom": 0.114, "structure_from_learned_potential": {"lattice_angstrom": [[9.567, 5.524, 0.0], [-9.567, 5.524, 0.0], [0.0, 0.0, 45.15]], "sites_fractional": [["Ga", 0.9988, 0.4953, 0.6195], ["Ga", 0.174, 0.8375, 0.6227], ["Ga", 0.0058, 0.9986, 0.6225], ["Ga", 0.1723, 0.3406, 0.6238], ["Ga", 0.3432, 0.6728, 0.6202], ["Ga", 0.3376, 0.169, 0.623], ["Ga", 0.499, 0.5023, 0.619], ["Ga", 0.6745, 0.8324, 0.6206], ["Ga", 0.5082, 0.0042, 0.6194], ["Ga", 0.6683, 0.3312, 0.6205], ["Ga", 0.8333, 0.6596, 0.6232], ["Ga", 0.837, 0.164, 0.6216], ["N", 0.1698, 0.6675, 0.6086], ["N", 0.3383, 0.0043, 0.6069], ["N", 0.1725, 0.1725, 0.609], ["N", 0.3328, 0.5024, 0.6062], ["N", 0.51, 0.8375, 0.6061], ["N", 0.5019, 0.3342, 0.6079], ["N", 0.6716, 0.665, 0.6066], ["N", 0.8406, 0.9997, 0.6071], ["N", 0.6738, 0.1697, 0.6063], ["N", 0.8331, 0.4977, 0.6066], ["N", 0.0017, 0.8272, 0.6088], ["N", 0.0038, 0.3299, 0.6074], ["Ga", 0.1672, 0.6674, 0.5644], ["Ga", 0.3335, 0.0008, 0.5639], ["Ga", 0.1675, 0.168, 0.565], ["Ga", 0.3322, 0.4997, 0.5635], ["Ga", 0.5016, 0.8338, 0.5633], ["Ga", 0.4998, 0.3327, 0.564], ["Ga", 0.6681, 0.6669, 0.5637], ["Ga", 0.8346, 0.0001, 0.5641], ["Ga", 0.6681, 0.1672, 0.5635], ["Ga", 0.833, 0.5003, 0.5636], ["Ga", 0.9999, 0.8321, 0.5648], ["Ga", 0.0008, 0.3321, 0.5641], ["N", 0.0, 0.5, 0.5497], ["N", 0.1667, 0.8333, 0.5497], ["N", 0.0, 0.0, 0.5497], ["N", 0.1667, 0.3333, 0.5497], ["N", 0.3333, 0.6667, 0.5497], ["N", 0.3333, 0.1667, 0.5497], ["N", 0.5, 0.5, 0.5497], ["N", 0.6667, 0.8333, 0.5497], ["N", 0.5, 0.0, 0.5497], ["N", 0.6667, 0.3333, 0.5497], ["N", 0.8333, 0.6667, 0.5497], ["N", 0.8333, 0.1667, 0.5497], ["Ga", 0.0, 0.5, 0.5064], ["Ga", 0.1667, 0.8333, 0.5064], ["Ga", 0.0, 0.0, 0.5064], ["Ga", 0.1667, 0.3333, 0.5064], ["Ga", 0.3333, 0.6667, 0.5064], ["Ga", 0.3333, 0.1667, 0.5064], ["Ga", 0.5, 0.5, 0.5064], ["Ga", 0.6667, 0.8333, 0.5064], ["Ga", 0.5, 0.0, 0.5064], ["Ga", 0.6667, 0.3333, 0.5064], ["Ga", 0.8333, 0.6667, 0.5064], ["Ga", 0.8333, 0.1667, 0.5064], ["N", 0.1667, 0.6667, 0.4922], ["N", 0.3333, 1.0, 0.4922], ["N", 0.1667, 0.1667, 0.4922], ["N", 0.3333, 0.5, 0.4922], ["N", 0.5, 0.8333, 0.4922], ["N", 0.5, 0.3333, 0.4922], ["N", 0.6667, 0.6667, 0.4922], ["N", 0.8333, 1.0, 0.4922], ["N", 0.6667, 0.1667, 0.4922], ["N", 0.8333, 0.5, 0.4922], ["N", 0.0, 0.8333, 0.4922], ["N", 1.0, 0.3333, 0.4922], ["Ga", 0.1667, 0.6667, 0.4489], ["Ga", 0.3333, 1.0, 0.4489], ["Ga", 0.1667, 0.1667, 0.4489], ["Ga", 0.3333, 0.5, 0.4489], ["Ga", 0.5, 0.8333, 0.4489], ["Ga", 0.5, 0.3333, 0.4489], ["Ga", 0.6667, 0.6667, 0.4489], ["Ga", 0.8333, 1.0, 0.4489], ["Ga", 0.6667, 0.1667, 0.4489], ["Ga", 0.8333, 0.5, 0.4489], ["Ga", 0.0, 0.8333, 0.4489], ["Ga", 1.0, 0.3333, 0.4489], ["N", 0.0, 0.5, 0.4347], ["N", 0.1667, 0.8333, 0.4347], ["N", 0.0, 0.0, 0.4347], ["N", 0.1667, 0.3333, 0.4347], ["N", 0.3333, 0.6667, 0.4347], ["N", 0.3333, 0.1667, 0.4347], ["N", 0.5, 0.5, 0.4347], ["N", 0.6667, 0.8333, 0.4347], ["N", 0.5, 0.0, 0.4347], ["N", 0.6667, 0.3333, 0.4347], ["N", 0.8333, 0.6667, 0.4347], ["N", 0.8333, 0.1667, 0.4347], ["Ga", 0.0, 0.5, 0.3913], ["Ga", 0.1667, 0.8333, 0.3913], ["Ga", 0.0, 0.0, 0.3913], ["Ga", 0.1667, 0.3333, 0.3913], ["Ga", 0.3333, 0.6667, 0.3913], ["Ga", 0.3333, 0.1667, 0.3913], ["Ga", 0.5, 0.5, 0.3913], ["Ga", 0.6667, 0.8333, 0.3913], ["Ga", 0.5, 0.0, 0.3913], ["Ga", 0.6667, 0.3333, 0.3913], ["Ga", 0.8333, 0.6667, 0.3913], ["Ga", 0.8333, 0.1667, 0.3913], ["N", 0.1667, 0.6667, 0.3772], ["N", 0.3333, 1.0, 0.3772], ["N", 0.1667, 0.1667, 0.3772], ["N", 0.3333, 0.5, 0.3772], ["N", 0.5, 0.8333, 0.3772], ["N", 0.5, 0.3333, 0.3772], ["N", 0.6667, 0.6667, 0.3772], ["N", 0.8333, 1.0, 0.3772], ["N", 0.6667, 0.1667, 0.3772], ["N", 0.8333, 0.5, 0.3772], ["N", 0.0, 0.8333, 0.3772], ["N", 1.0, 0.3333, 0.3772], ["H", 0.3333, 1.0, 0.3546], ["H", 0.1667, 0.1667, 0.3546], ["H", 0.3333, 0.5, 0.3546], ["H", 0.5, 0.8333, 0.3546], ["H", 0.6667, 0.6667, 0.3546], ["H", 0.6667, 0.1667, 0.3546], ["H", 0.8333, 0.5, 0.3546], ["H", 0.0, 0.8333, 0.3546], ["H", 1.0, 0.3333, 0.3546], ["Ga", 0.9968, 0.5022, 0.0024], ["Ga", 0.1677, 0.8387, 0.9985], ["Ga", 0.0001, 0.0004, 0.9989], ["Ga", 0.1609, 0.328, 0.9992], ["Ga", 0.3245, 0.6622, 0.9971], ["Ga", 0.3304, 0.1753, 0.9985], ["Ga", 0.4949, 0.5053, 0.9993], ["Ga", 0.6642, 0.8378, 0.0057], ["Ga", 0.4954, 0.9994, 0.001], ["Ga", 0.6504, 0.3285, 0.9986], ["Ga", 0.8385, 0.6666, 0.0002], ["Ga", 0.8277, 0.1677, 0.0053], ["N", 0.162, 0.6693, 0.0141], ["N", 0.3327, 0.0081, 0.0133], ["N", 0.1609, 0.1645, 0.0144], ["N", 0.3249, 0.4977, 0.0135], ["N", 0.4913, 0.8301, 0.0155], ["N", 0.4925, 0.3394, 0.0152], ["N", 0.6702, 0.6687, 0.0135], ["N", 0.8369, 0.0034, 0.0156], ["N", 0.6589, 0.1673, 0.0152], ["N", 0.8245, 0.495, 0.0134], ["N", 0.9993, 0.8344, 0.0137], ["N", 0.9982, 0.336, 0.0148], ["Ga", 0.1673, 0.6679, 0.0572], ["Ga", 0.3331, 0.0018, 0.0569], ["Ga", 0.1665, 0.1665, 0.0573], ["Ga", 0.3322, 0.4999, 0.0568], ["Ga", 0.4971, 0.8324, 0.0581], ["Ga", 0.4985, 0.3337, 0.0574], ["Ga", 0.667, 0.6652, 0.0576], ["Ga", 0.8355, 0.0006, 0.0586], ["Ga", 0.6643, 0.1669, 0.0581], ["Ga", 0.8314, 0.4987, 0.0574], ["Ga", 0.0006, 0.8339, 0.0572], ["Ga", 0.0015, 0.3345, 0.0581], ["N", 0.0, 0.5, 0.0717], ["N", 0.1667, 0.8333, 0.0717], ["N", 0.0, 0.0, 0.0717], ["N", 0.1667, 0.3333, 0.0717], ["N", 0.3333, 0.6667, 0.0717], ["N", 0.3333, 0.1667, 0.0717], ["N", 0.5, 0.5, 0.0717], ["N", 0.6667, 0.8333, 0.0717], ["N", 0.5, 0.0, 0.0717], ["N", 0.6667, 0.3333, 0.0717], ["N", 0.8333, 0.6667, 0.0717], ["N", 0.8333, 0.1667, 0.0717], ["Ga", 0.0, 0.5, 0.115], ["Ga", 0.1667, 0.8333, 0.115], ["Ga", 0.0, 0.0, 0.115], ["Ga", 0.1667, 0.3333, 0.115], ["Ga", 0.3333, 0.6667, 0.115], ["Ga", 0.3333, 0.1667, 0.115], ["Ga", 0.5, 0.5, 0.115], ["Ga", 0.6667, 0.8333, 0.115], ["Ga", 0.5, 0.0, 0.115], ["Ga", 0.6667, 0.3333, 0.115], ["Ga", 0.8333, 0.6667, 0.115], ["Ga", 0.8333, 0.1667, 0.115], ["N", 0.1667, 0.6667, 0.1292], ["N", 0.3333, 1.0, 0.1292], ["N", 0.1667, 0.1667, 0.1292], ["N", 0.3333, 0.5, 0.1292], ["N", 0.5, 0.8333, 0.1292], ["N", 0.5, 0.3333, 0.1292], ["N", 0.6667, 0.6667, 0.1292], ["N", 0.8333, 1.0, 0.1292], ["N", 0.6667, 0.1667, 0.1292], ["N", 0.8333, 0.5, 0.1292], ["N", 0.0, 0.8333, 0.1292], ["N", 1.0, 0.3333, 0.1292], ["Ga", 0.1667, 0.6667, 0.1726], ["Ga", 0.3333, 1.0, 0.1726], ["Ga", 0.1667, 0.1667, 0.1726], ["Ga", 0.3333, 0.5, 0.1726], ["Ga", 0.5, 0.8333, 0.1726], ["Ga", 0.5, 0.3333, 0.1726], ["Ga", 0.6667, 0.6667, 0.1726], ["Ga", 0.8333, 1.0, 0.1726], ["Ga", 0.6667, 0.1667, 0.1726], ["Ga", 0.8333, 0.5, 0.1726], ["Ga", 0.0, 0.8333, 0.1726], ["Ga", 1.0, 0.3333, 0.1726], ["N", 0.0, 0.5, 0.1867], ["N", 0.1667, 0.8333, 0.1867], ["N", 0.0, 0.0, 0.1867], ["N", 0.1667, 0.3333, 0.1867], ["N", 0.3333, 0.6667, 0.1867], ["N", 0.3333, 0.1667, 0.1867], ["N", 0.5, 0.5, 0.1867], ["N", 0.6667, 0.8333, 0.1867], ["N", 0.5, 0.0, 0.1867], ["N", 0.6667, 0.3333, 0.1867], ["N", 0.8333, 0.6667, 0.1867], ["N", 0.8333, 0.1667, 0.1867], ["Ga", 0.0, 0.5, 0.2301], ["Ga", 0.1667, 0.8333, 0.2301], ["Ga", 0.0, 0.0, 0.2301], ["Ga", 0.1667, 0.3333, 0.2301], ["Ga", 0.3333, 0.6667, 0.2301], ["Ga", 0.3333, 0.1667, 0.2301], ["Ga", 0.5, 0.5, 0.2301], ["Ga", 0.6667, 0.8333, 0.2301], ["Ga", 0.5, 0.0, 0.2301], ["Ga", 0.6667, 0.3333, 0.2301], ["Ga", 0.8333, 0.6667, 0.2301], ["Ga", 0.8333, 0.1667, 0.2301], ["N", 0.1667, 0.6667, 0.2443], ["N", 0.3333, 1.0, 0.2443], ["N", 0.1667, 0.1667, 0.2443], ["N", 0.3333, 0.5, 0.2443], ["N", 0.5, 0.8333, 0.2443], ["N", 0.5, 0.3333, 0.2443], ["N", 0.6667, 0.6667, 0.2443], ["N", 0.8333, 1.0, 0.2443], ["N", 0.6667, 0.1667, 0.2443], ["N", 0.8333, 0.5, 0.2443], ["N", 0.0, 0.8333, 0.2443], ["N", 1.0, 0.3333, 0.2443], ["H", 0.3333, 1.0, 0.2669], ["H", 0.1667, 0.1667, 0.2669], ["H", 0.3333, 0.5, 0.2669], ["H", 0.5, 0.8333, 0.2669], ["H", 0.6667, 0.6667, 0.2669], ["H", 0.6667, 0.1667, 0.2669], ["H", 0.8333, 0.5, 0.2669], ["H", 0.0, 0.8333, 0.2669], ["H", 1.0, 0.3333, 0.2669], ["N", 0.7295, 0.9794, 0.8082], ["O", 0.5686, 0.5188, 0.7678], ["O", 0.5147, 0.1413, 0.7071], ["O", 0.9101, 0.6786, 0.9575], ["Al", 0.1265, 0.0585, 0.8763], ["Al", 0.6449, 0.3468, 0.8976], ["Al", 0.6209, 0.7056, 0.945], ["O", 0.3881, 0.7075, 0.8576], ["Al", 0.3487, 0.5776, 0.7917], ["Al", 0.6553, 0.6416, 0.6769], ["Al", 0.5109, 0.4892, 0.8095], ["O", 0.6772, 0.5065, 0.8151], ["Al", 0.9022, 0.2954, 0.7348], ["Al", 0.4538, 0.8259, 0.8876], ["Al", 0.0206, 0.9864, 0.7265], ["N", 0.0235, 0.8526, 0.8948], ["O", 0.0554, 0.1186, 0.8009], ["Al", 0.5296, 0.6713, 0.8513], ["N", 0.0254, 0.1127, 0.9019], ["O", 0.1932, 0.3932, 0.6649], ["Al", 0.8861, 0.8089, 0.8636], ["O", 0.7872, 0.6007, 0.6642], ["O", 0.8605, 0.963, 0.7159], ["Al", 0.5709, 0.0173, 0.7997], ["Al", 0.2829, 0.6981, 0.7341], ["Al", 0.1672, 0.893, 0.7521], ["Si", 0.9035, 0.1548, 0.8965], ["O", 0.7514, 0.0177, 0.9139], ["O", 0.7695, 0.4603, 0.9218], ["O", 0.9787, 0.3054, 0.8111], ["Al", 0.7294, 0.9744, 0.8481], ["O", 0.9304, 0.5402, 0.8122], ["O", 0.2901, 0.0133, 0.8576], ["Al", 0.1498, 0.159, 0.9354], ["O", 0.9632, 0.4662, 0.96], ["O", 0.3375, 0.0137, 0.7588], ["Al", 0.9632, 0.3097, 0.9483], ["O", 0.8302, 0.1443, 0.8639], ["O", 0.7847, 0.2945, 0.7076], ["O", 0.3091, 0.2298, 0.9596], ["Al", 0.3696, 0.8572, 0.6758], ["Al", 0.271, 0.7337, 0.8337], ["Si", 0.0372, 0.7128, 0.8822], ["O", 0.2337, 0.2352, 0.8569], ["Al", 0.7059, 0.846, 0.9014], ["Al", 0.6628, 0.1406, 0.6847], ["O", 0.2565, 0.1092, 0.9078], ["Al", 0.1788, 0.0123, 0.681], ["O", 0.8621, 0.1456, 0.7568], ["O", 0.2915, 0.4235, 0.9086], ["O", 0.0324, 0.6233, 0.9115], ["O", 0.6241, 0.1584, 0.8224], ["O", 0.8097, 0.1657, 0.9641], ["Al", 0.0229, 0.4672, 0.7988], ["O", 0.5838, 0.0138, 0.7608], ["O", 0.8821, 0.644, 0.8626], ["O", 0.3256, 0.4063, 0.8018], ["O", 0.1449, 0.8878, 0.807], ["O", 0.6559, 0.3058, 0.6626], ["Al", 0.3803, 0.569, 0.6846], ["Al", 0.1795, 0.3013, 0.7003], ["Al", 0.0117, 0.9339, 0.8024], ["O", 0.781, 0.7748, 0.9253], ["Al", 0.3664, 0.5661, 0.9322], ["O", 0.5795, 0.966, 0.8655], ["O", 0.343, 0.173, 0.6657], ["O", 0.3835, 0.9113, 0.816], ["O", 0.3447, 0.4248, 0.7129], ["O", 0.5043, 0.9755, 0.9593], ["O", 0.9528, 0.4511, 0.6586], ["O", 0.3595, 0.6334, 0.7567], ["O", 0.499, 0.3681, 0.9044], ["O", 0.1496, 0.722, 0.7515], ["Al", 0.5044, 0.2713, 0.6868], ["O", 0.3317, 0.1564, 0.8098], ["N", 0.3094, 0.6621, 0.9559], ["Al", 0.9781, 0.5893, 0.743], ["O", 0.6779, 0.8256, 0.7591], ["O", 0.4921, 0.532, 0.6586], ["N", 0.5334, 0.6783, 0.81], ["O", 0.1988, 0.8596, 0.9589], ["O", 0.0386, 0.3247, 0.7108], ["Al", 0.4623, 0.0197, 0.7358], ["Si", 0.2949, 0.0027, 0.821], ["Al", 0.8134, 0.4538, 0.6833], ["O", 0.8529, 0.626, 0.7524], ["Al", 0.9104, 0.1465, 0.795], ["O", 0.9745, 0.4406, 0.7598], ["O", 0.5941, 0.4339, 0.7054], ["O", 0.1159, 0.9037, 0.7137], ["Al", 0.3658, 0.048, 0.8934], ["N", 0.7198, 0.8128, 0.8629], ["O", 0.5837, 0.3032, 0.9612], ["Al", 0.069, 0.4736, 0.6883], ["O", 0.4771, 0.4928, 0.853], ["O", 0.6725, 0.8605, 0.9652], ["O", 0.1528, 0.7224, 0.86], ["Si", 0.6837, 0.8145, 0.794], ["O", 0.5516, 0.161, 0.8922], ["O", 0.0281, 0.9938, 0.9573], ["Al", 0.802, 0.4944, 0.8375], ["O", 0.035, 0.936, 0.7626], ["Al", 0.5156, 0.5081, 0.7295], ["Al", 0.9653, 0.8423, 0.9342], ["Al", 0.3301, 0.8319, 0.9452], ["O", 0.8052, 0.1237, 0.6616], ["O", 0.1533, 0.1394, 0.709], ["O", 0.1022, 0.2845, 0.9591], ["Al", 0.4758, 0.3576, 0.9443], ["O", 0.357, 0.8883, 0.9071], ["O", 0.9236, 0.2951, 0.9115], ["O", 0.0301, 0.9952, 0.6619], ["O", 0.8174, 0.7828, 0.8004], ["O", 0.2095, 0.5919, 0.8086], ["Al", 0.7871, 0.9758, 0.6823], ["O", 0.559, 0.6578, 0.7067], ["O", 0.2353, 0.5907, 0.7026], ["Si", 0.9146, 0.5531, 0.9371], ["O", 0.9703, 0.5502, 0.7058], ["N", 0.5214, 0.7334, 0.912], ["O", 0.3803, 0.8589, 0.7149], ["Al", 0.7501, 0.6059, 0.7811], ["O", 0.3804, 0.711, 0.6604], ["O", 0.7159, 0.8194, 0.6609], ["O", 0.2247, 0.8776, 0.6629], ["O", 0.0037, 0.9563, 0.8438], ["O", 0.6671, 0.003, 0.7058], ["O", 0.5175, 0.0056, 0.6601], ["Al", 0.2258, 0.2323, 0.8169], ["Al", 0.674, 0.0095, 0.949], ["Al", 0.3631, 0.3705, 0.8805], ["O", 0.7311, 0.3585, 0.8636], ["Al", 0.6583, 0.1667, 0.8597], ["Al", 0.7218, 0.9806, 0.7409], ["N", 0.4995, 0.5306, 0.957]]}, "structure_after_r2scan": {"lattice_angstrom": [[9.567, 5.524, 0.0], [-9.567, 5.524, 0.0], [0.0, 0.0, 45.15]], "sites_fractional": [["Ga", 0.9997, 0.4938, 0.6194], ["Ga", 0.174, 0.8363, 0.6227], ["Ga", 0.007, 0.997, 0.6222], ["Ga", 0.1727, 0.339, 0.6236], ["Ga", 0.3437, 0.6717, 0.6201], ["Ga", 0.3379, 0.1677, 0.6231], ["Ga", 0.4993, 0.5011, 0.6188], ["Ga", 0.6749, 0.8298, 0.621], ["Ga", 0.5082, 0.0032, 0.6197], ["Ga", 0.669, 0.3304, 0.6205], ["Ga", 0.8341, 0.6588, 0.6231], ["Ga", 0.8366, 0.1615, 0.6218], ["N", 0.1703, 0.6663, 0.6085], ["N", 0.3388, 0.0033, 0.607], ["N", 0.1736, 0.1718, 0.6087], ["N", 0.3332, 0.5015, 0.6061], ["N", 0.511, 0.8369, 0.6063], ["N", 0.5026, 0.333, 0.6079], ["N", 0.6722, 0.6636, 0.6065], ["N", 0.8409, 0.9976, 0.6072], ["N", 0.674, 0.1685, 0.6065], ["N", 0.834, 0.4964, 0.6066], ["N", 0.0022, 0.8253, 0.6083], ["N", 0.0036, 0.3278, 0.6074], ["Ga", 0.1673, 0.6674, 0.5644], ["Ga", 0.3337, 0.0008, 0.5641], ["Ga", 0.1678, 0.168, 0.565], ["Ga", 0.3322, 0.4996, 0.5635], ["Ga", 0.502, 0.8341, 0.5635], ["Ga", 0.4998, 0.3325, 0.5641], ["Ga", 0.6682, 0.6669, 0.5637], ["Ga", 0.8345, 0.9998, 0.5642], ["Ga", 0.668, 0.167, 0.5636], ["Ga", 0.833, 0.5002, 0.5637], ["Ga", 0.9999, 0.8317, 0.5648], ["Ga", 0.0006, 0.3317, 0.5642], ["N", 0.0, 0.5, 0.5497], ["N", 0.1667, 0.8333, 0.5497], ["N", 0.0, 0.0, 0.5497], ["N", 0.1667, 0.3333, 0.5497], ["N", 0.3333, 0.6667, 0.5497], ["N", 0.3333, 0.1667, 0.5497], ["N", 0.5, 0.5, 0.5497], ["N", 0.6667, 0.8333, 0.5497], ["N", 0.5, 0.0, 0.5497], ["N", 0.6667, 0.3333, 0.5497], ["N", 0.8333, 0.6667, 0.5497], ["N", 0.8333, 0.1667, 0.5497], ["Ga", 0.0, 0.5, 0.5064], ["Ga", 0.1667, 0.8333, 0.5064], ["Ga", 0.0, 0.0, 0.5064], ["Ga", 0.1667, 0.3333, 0.5064], ["Ga", 0.3333, 0.6667, 0.5064], ["Ga", 0.3333, 0.1667, 0.5064], ["Ga", 0.5, 0.5, 0.5064], ["Ga", 0.6667, 0.8333, 0.5064], ["Ga", 0.5, 0.0, 0.5064], ["Ga", 0.6667, 0.3333, 0.5064], ["Ga", 0.8333, 0.6667, 0.5064], ["Ga", 0.8333, 0.1667, 0.5064], ["N", 0.1667, 0.6667, 0.4922], ["N", 0.3333, 1.0, 0.4922], ["N", 0.1667, 0.1667, 0.4922], ["N", 0.3333, 0.5, 0.4922], ["N", 0.5, 0.8333, 0.4922], ["N", 0.5, 0.3333, 0.4922], ["N", 0.6667, 0.6667, 0.4922], ["N", 0.8333, 1.0, 0.4922], ["N", 0.6667, 0.1667, 0.4922], ["N", 0.8333, 0.5, 0.4922], ["N", 0.0, 0.8333, 0.4922], ["N", 1.0, 0.3333, 0.4922], ["Ga", 0.1667, 0.6667, 0.4489], ["Ga", 0.3333, 1.0, 0.4489], ["Ga", 0.1667, 0.1667, 0.4489], ["Ga", 0.3333, 0.5, 0.4489], ["Ga", 0.5, 0.8333, 0.4489], ["Ga", 0.5, 0.3333, 0.4489], ["Ga", 0.6667, 0.6667, 0.4489], ["Ga", 0.8333, 1.0, 0.4489], ["Ga", 0.6667, 0.1667, 0.4489], ["Ga", 0.8333, 0.5, 0.4489], ["Ga", 0.0, 0.8333, 0.4489], ["Ga", 1.0, 0.3333, 0.4489], ["N", 0.0, 0.5, 0.4347], ["N", 0.1667, 0.8333, 0.4347], ["N", 0.0, 0.0, 0.4347], ["N", 0.1667, 0.3333, 0.4347], ["N", 0.3333, 0.6667, 0.4347], ["N", 0.3333, 0.1667, 0.4347], ["N", 0.5, 0.5, 0.4347], ["N", 0.6667, 0.8333, 0.4347], ["N", 0.5, 0.0, 0.4347], ["N", 0.6667, 0.3333, 0.4347], ["N", 0.8333, 0.6667, 0.4347], ["N", 0.8333, 0.1667, 0.4347], ["Ga", 0.0, 0.5, 0.3913], ["Ga", 0.1667, 0.8333, 0.3913], ["Ga", 0.0, 0.0, 0.3913], ["Ga", 0.1667, 0.3333, 0.3913], ["Ga", 0.3333, 0.6667, 0.3913], ["Ga", 0.3333, 0.1667, 0.3913], ["Ga", 0.5, 0.5, 0.3913], ["Ga", 0.6667, 0.8333, 0.3913], ["Ga", 0.5, 0.0, 0.3913], ["Ga", 0.6667, 0.3333, 0.3913], ["Ga", 0.8333, 0.6667, 0.3913], ["Ga", 0.8333, 0.1667, 0.3913], ["N", 0.1667, 0.6667, 0.3772], ["N", 0.3333, 1.0, 0.3772], ["N", 0.1667, 0.1667, 0.3772], ["N", 0.3333, 0.5, 0.3772], ["N", 0.5, 0.8333, 0.3772], ["N", 0.5, 0.3333, 0.3772], ["N", 0.6667, 0.6667, 0.3772], ["N", 0.8333, 1.0, 0.3772], ["N", 0.6667, 0.1667, 0.3772], ["N", 0.8333, 0.5, 0.3772], ["N", 0.0, 0.8333, 0.3772], ["N", 1.0, 0.3333, 0.3772], ["H", 0.3333, 1.0, 0.3546], ["H", 0.1667, 0.1667, 0.3546], ["H", 0.3333, 0.5, 0.3546], ["H", 0.5, 0.8333, 0.3546], ["H", 0.6667, 0.6667, 0.3546], ["H", 0.6667, 0.1667, 0.3546], ["H", 0.8333, 0.5, 0.3546], ["H", 0.0, 0.8333, 0.3546], ["H", 1.0, 0.3333, 0.3546], ["Ga", 0.9956, 0.501, 0.002], ["Ga", 0.1668, 0.8377, 0.9983], ["Ga", 0.9994, 0.9991, 0.9986], ["Ga", 0.1596, 0.3266, 0.9988], ["Ga", 0.3229, 0.6607, 0.9968], ["Ga", 0.3293, 0.1743, 0.9981], ["Ga", 0.4936, 0.5044, 0.9991], ["Ga", 0.6631, 0.837, 0.0057], ["Ga", 0.4943, 0.9985, 0.0007], ["Ga", 0.6489, 0.3273, 0.9983], ["Ga", 0.8379, 0.6656, 0.0001], ["Ga", 0.8267, 0.1666, 0.0048], ["N", 0.1607, 0.6681, 0.014], ["N", 0.3321, 0.0076, 0.0132], ["N", 0.1601, 0.1636, 0.0143], ["N", 0.3237, 0.4966, 0.0134], ["N", 0.4903, 0.8295, 0.0154], ["N", 0.4914, 0.3385, 0.015], ["N", 0.6695, 0.6681, 0.0133], ["N", 0.8363, 0.0028, 0.0155], ["N", 0.6582, 0.1666, 0.0149], ["N", 0.8236, 0.4941, 0.0132], ["N", 0.9987, 0.8335, 0.0136], ["N", 0.9972, 0.335, 0.0146], ["Ga", 0.1671, 0.6677, 0.057], ["Ga", 0.3332, 0.0018, 0.0568], ["Ga", 0.1664, 0.1665, 0.0571], ["Ga", 0.3319, 0.4998, 0.0567], ["Ga", 0.4968, 0.8324, 0.058], ["Ga", 0.4982, 0.3336, 0.0573], ["Ga", 0.6669, 0.6652, 0.0575], ["Ga", 0.8356, 0.0007, 0.0584], ["Ga", 0.6641, 0.1668, 0.0579], ["Ga", 0.8312, 0.4986, 0.0572], ["Ga", 0.0005, 0.8338, 0.0571], ["Ga", 0.0014, 0.3345, 0.0579], ["N", 0.0, 0.5, 0.0717], ["N", 0.1667, 0.8333, 0.0717], ["N", 0.0, 0.0, 0.0717], ["N", 0.1667, 0.3333, 0.0717], ["N", 0.3333, 0.6667, 0.0717], ["N", 0.3333, 0.1667, 0.0717], ["N", 0.5, 0.5, 0.0717], ["N", 0.6667, 0.8333, 0.0717], ["N", 0.5, 0.0, 0.0717], ["N", 0.6667, 0.3333, 0.0717], ["N", 0.8333, 0.6667, 0.0717], ["N", 0.8333, 0.1667, 0.0717], ["Ga", 0.0, 0.5, 0.115], ["Ga", 0.1667, 0.8333, 0.115], ["Ga", 0.0, 0.0, 0.115], ["Ga", 0.1667, 0.3333, 0.115], ["Ga", 0.3333, 0.6667, 0.115], ["Ga", 0.3333, 0.1667, 0.115], ["Ga", 0.5, 0.5, 0.115], ["Ga", 0.6667, 0.8333, 0.115], ["Ga", 0.5, 0.0, 0.115], ["Ga", 0.6667, 0.3333, 0.115], ["Ga", 0.8333, 0.6667, 0.115], ["Ga", 0.8333, 0.1667, 0.115], ["N", 0.1667, 0.6667, 0.1292], ["N", 0.3333, 1.0, 0.1292], ["N", 0.1667, 0.1667, 0.1292], ["N", 0.3333, 0.5, 0.1292], ["N", 0.5, 0.8333, 0.1292], ["N", 0.5, 0.3333, 0.1292], ["N", 0.6667, 0.6667, 0.1292], ["N", 0.8333, 1.0, 0.1292], ["N", 0.6667, 0.1667, 0.1292], ["N", 0.8333, 0.5, 0.1292], ["N", 0.0, 0.8333, 0.1292], ["N", 1.0, 0.3333, 0.1292], ["Ga", 0.1667, 0.6667, 0.1726], ["Ga", 0.3333, 1.0, 0.1726], ["Ga", 0.1667, 0.1667, 0.1726], ["Ga", 0.3333, 0.5, 0.1726], ["Ga", 0.5, 0.8333, 0.1726], ["Ga", 0.5, 0.3333, 0.1726], ["Ga", 0.6667, 0.6667, 0.1726], ["Ga", 0.8333, 1.0, 0.1726], ["Ga", 0.6667, 0.1667, 0.1726], ["Ga", 0.8333, 0.5, 0.1726], ["Ga", 0.0, 0.8333, 0.1726], ["Ga", 1.0, 0.3333, 0.1726], ["N", 0.0, 0.5, 0.1867], ["N", 0.1667, 0.8333, 0.1867], ["N", 0.0, 0.0, 0.1867], ["N", 0.1667, 0.3333, 0.1867], ["N", 0.3333, 0.6667, 0.1867], ["N", 0.3333, 0.1667, 0.1867], ["N", 0.5, 0.5, 0.1867], ["N", 0.6667, 0.8333, 0.1867], ["N", 0.5, 0.0, 0.1867], ["N", 0.6667, 0.3333, 0.1867], ["N", 0.8333, 0.6667, 0.1867], ["N", 0.8333, 0.1667, 0.1867], ["Ga", 0.0, 0.5, 0.2301], ["Ga", 0.1667, 0.8333, 0.2301], ["Ga", 0.0, 0.0, 0.2301], ["Ga", 0.1667, 0.3333, 0.2301], ["Ga", 0.3333, 0.6667, 0.2301], ["Ga", 0.3333, 0.1667, 0.2301], ["Ga", 0.5, 0.5, 0.2301], ["Ga", 0.6667, 0.8333, 0.2301], ["Ga", 0.5, 0.0, 0.2301], ["Ga", 0.6667, 0.3333, 0.2301], ["Ga", 0.8333, 0.6667, 0.2301], ["Ga", 0.8333, 0.1667, 0.2301], ["N", 0.1667, 0.6667, 0.2443], ["N", 0.3333, 1.0, 0.2443], ["N", 0.1667, 0.1667, 0.2443], ["N", 0.3333, 0.5, 0.2443], ["N", 0.5, 0.8333, 0.2443], ["N", 0.5, 0.3333, 0.2443], ["N", 0.6667, 0.6667, 0.2443], ["N", 0.8333, 1.0, 0.2443], ["N", 0.6667, 0.1667, 0.2443], ["N", 0.8333, 0.5, 0.2443], ["N", 0.0, 0.8333, 0.2443], ["N", 1.0, 0.3333, 0.2443], ["H", 0.3333, 1.0, 0.2669], ["H", 0.1667, 0.1667, 0.2669], ["H", 0.3333, 0.5, 0.2669], ["H", 0.5, 0.8333, 0.2669], ["H", 0.6667, 0.6667, 0.2669], ["H", 0.6667, 0.1667, 0.2669], ["H", 0.8333, 0.5, 0.2669], ["H", 0.0, 0.8333, 0.2669], ["H", 1.0, 0.3333, 0.2669], ["N", 0.7254, 0.9741, 0.8079], ["O", 0.5671, 0.5147, 0.7676], ["O", 0.5161, 0.145, 0.7076], ["O", 0.9081, 0.6757, 0.9571], ["Al", 0.123, 0.0535, 0.8758], ["Al", 0.6415, 0.3421, 0.8973], ["Al", 0.6191, 0.7039, 0.945], ["O", 0.386, 0.7029, 0.8576], ["Al", 0.3448, 0.5718, 0.7914], ["Al", 0.6519, 0.6288, 0.678], ["Al", 0.5074, 0.4831, 0.8094], ["O", 0.6729, 0.4986, 0.815], ["Al", 0.9024, 0.2923, 0.7347], ["Al", 0.4513, 0.8223, 0.8875], ["Al", 0.017, 0.9812, 0.7255], ["N", 0.0203, 0.847, 0.8943], ["O", 0.0517, 0.1146, 0.8004], ["Al", 0.5262, 0.666, 0.8508], ["N", 0.0217, 0.1074, 0.9016], ["O", 0.1935, 0.3906, 0.6646], ["Al", 0.8829, 0.8037, 0.863], ["O", 0.7888, 0.5973, 0.6638], ["O", 0.8566, 0.959, 0.7154], ["Al", 0.5663, 0.0128, 0.7998], ["Al", 0.2825, 0.6968, 0.7341], ["Al", 0.1637, 0.89, 0.7523], ["Si", 0.9006, 0.1506, 0.8962], ["O", 0.7482, 0.015, 0.9135], ["O", 0.7657, 0.4569, 0.9214], ["O", 0.9732, 0.3008, 0.811], ["Al", 0.7264, 0.9694, 0.8479], ["O", 0.9248, 0.5349, 0.8112], ["O", 0.2816, 0.0056, 0.8575], ["Al", 0.1468, 0.1539, 0.9351], ["O", 0.9591, 0.4622, 0.9598], ["O", 0.3338, 0.0125, 0.7585], ["Al", 0.9611, 0.3066, 0.9477], ["O", 0.8277, 0.1394, 0.8635], ["O", 0.7868, 0.2931, 0.7072], ["O", 0.307, 0.227, 0.9592], ["Al", 0.3706, 0.8545, 0.676], ["Al", 0.2675, 0.7266, 0.8338], ["Si", 0.0332, 0.707, 0.8819], ["O", 0.2301, 0.2308, 0.8567], ["Al", 0.7036, 0.8427, 0.9012], ["Al", 0.6619, 0.14, 0.6848], ["O", 0.2523, 0.1049, 0.9074], ["Al", 0.1818, 0.0087, 0.6811], ["O", 0.8587, 0.142, 0.7566], ["O", 0.2914, 0.4231, 0.9082], ["O", 0.0288, 0.6175, 0.9112], ["O", 0.6194, 0.1538, 0.8222], ["O", 0.808, 0.1629, 0.9637], ["Al", 0.0196, 0.4626, 0.7986], ["O", 0.5795, 0.0105, 0.7609], ["O", 0.879, 0.6386, 0.862], ["O", 0.3223, 0.4007, 0.8014], ["O", 0.1399, 0.8829, 0.8059], ["O", 0.6576, 0.3058, 0.6627], ["Al", 0.3801, 0.5668, 0.6845], ["Al", 0.1786, 0.2972, 0.6999], ["Al", 0.0066, 0.9294, 0.8017], ["O", 0.779, 0.7732, 0.9253], ["Al", 0.3643, 0.5644, 0.9321], ["O", 0.5769, 0.962, 0.8653], ["O", 0.3465, 0.1725, 0.6657], ["O", 0.3779, 0.9048, 0.816], ["O", 0.3431, 0.4203, 0.7128], ["O", 0.5025, 0.9733, 0.959], ["O", 0.9561, 0.4498, 0.6585], ["O", 0.3573, 0.6289, 0.7565], ["O", 0.4958, 0.3635, 0.904], ["O", 0.1487, 0.7196, 0.7514], ["Al", 0.5067, 0.2742, 0.6869], ["O", 0.3271, 0.1503, 0.81], ["N", 0.3062, 0.6592, 0.9558], ["Al", 0.9774, 0.5862, 0.743], ["O", 0.6734, 0.8218, 0.7588], ["O", 0.4906, 0.5278, 0.6584], ["N", 0.5293, 0.6724, 0.8095], ["O", 0.198, 0.8579, 0.9588], ["O", 0.0397, 0.3228, 0.7108], ["Al", 0.4598, 0.0195, 0.7359], ["Si", 0.2885, 0.9957, 0.8208], ["Al", 0.8184, 0.4534, 0.6827], ["O", 0.8502, 0.62, 0.7522], ["Al", 0.9065, 0.1426, 0.7948], ["O", 0.9747, 0.4376, 0.7594], ["O", 0.5955, 0.4422, 0.7042], ["O", 0.115, 0.8997, 0.7135], ["Al", 0.3602, 0.0425, 0.8931], ["N", 0.7159, 0.8068, 0.8627], ["O", 0.5813, 0.3006, 0.9609], ["Al", 0.0706, 0.4718, 0.6884], ["O", 0.4735, 0.4877, 0.8526], ["O", 0.6707, 0.8589, 0.9652], ["O", 0.1478, 0.7148, 0.8596], ["Si", 0.6794, 0.8087, 0.7936], ["O", 0.5461, 0.1563, 0.8916], ["O", 0.0267, 0.9903, 0.9571], ["Al", 0.7992, 0.4883, 0.8373], ["O", 0.0296, 0.9318, 0.7619], ["Al", 0.5121, 0.5091, 0.73], ["Al", 0.9626, 0.8393, 0.9336], ["Al", 0.3282, 0.8295, 0.9451], ["O", 0.8003, 0.117, 0.6616], ["O", 0.1507, 0.1345, 0.7082], ["O", 0.1002, 0.2823, 0.9588], ["Al", 0.4735, 0.355, 0.9439], ["O", 0.3534, 0.8838, 0.9067], ["O", 0.9212, 0.2915, 0.9109], ["O", 0.0376, 0.9894, 0.6608], ["O", 0.8129, 0.7765, 0.7998], ["O", 0.2058, 0.5859, 0.8084], ["Al", 0.7753, 0.967, 0.6828], ["O", 0.5544, 0.6561, 0.7065], ["O", 0.2366, 0.5898, 0.7024], ["Si", 0.9109, 0.5494, 0.9369], ["O", 0.9722, 0.549, 0.7057], ["N", 0.52, 0.7325, 0.9124], ["O", 0.3793, 0.8584, 0.715], ["Al", 0.7485, 0.5984, 0.7813], ["O", 0.3812, 0.7093, 0.6602], ["O", 0.7127, 0.8126, 0.6612], ["O", 0.2268, 0.8747, 0.6628], ["O", 0.0, 0.9516, 0.8434], ["O", 0.6614, 0.0001, 0.7062], ["O", 0.5167, 0.0053, 0.6604], ["Al", 0.222, 0.2273, 0.8166], ["Al", 0.6718, 0.0065, 0.9487], ["Al", 0.3596, 0.3664, 0.8802], ["O", 0.7298, 0.3531, 0.8636], ["Al", 0.6539, 0.161, 0.8595], ["Al", 0.7178, 0.9777, 0.7412], ["N", 0.4977, 0.5282, 0.9567]]}, "definitions": "The barrier for holes is the channel's valence edge less the insulator's, and that for electrons is the insulator's conduction edge less the channel's. By our own rule, the glass's valence edge passes over one filled level for every 20 anions, which in oxides usually puts it 0.2 to 0.7 eV under the highest, and with nitrogen can put it further. Its conduction edge passes over up to as many empty levels that are spread over fewer than ten atoms.", "run_times": ["r²SCAN and HSE06 on the channel's crystal (4 atoms): 11 s on 16 vCPUs (Intel Xeon).", "melt, quench and vibrations of the glass with PET-MAD, 6 runs (124 atoms): 2,139 to 3,249 s each on 4 vCPUs (AMD EPYC).", "r²SCAN relaxation of the glass in the DFT code, 6 runs (124 atoms): 115 to 525 s each on 16 vCPUs (AMD EPYC, Intel Xeon).", "levels of the glass in the DFT code, once with HSE06 and twice with dielectric-dependent PBE0, 6 runs (124 atoms): 134 to 297 s each on 16 vCPUs (AMD EPYC).", "melt and quench of the insulator on the channel with PET-MAD, 10 runs (303 atoms): 1,442 to 3,400 s each on 16 vCPUs (AMD EPYC).", "r²SCAN relaxation of the stack in the DFT code, 10 runs (393 atoms): 274 to 1,397 s each on 16 vCPUs (AMD EPYC, Intel Xeon)."]}